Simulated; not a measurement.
{"material": "amorphous C₉₁H₉ at 2.276 g/cm³", "nominal_atomic_percent": {"C": 91.0, "H": 9.0}, "how_its_cells_were_made": "Learned potentials (NEPs) cooled 6 melts of about 110 atoms (starting temperature 4000 K) at 140 to 560 K/ps, at the stated density. Of several coolings of each, the amorphous one of lowest energy was annealed by the learned potential PET-MAD. The amorphous ones were 3 from NEP89. VASP, in r²SCAN+rVV10 without spin, then relaxed each glass's atoms at 0 K. Springs hindered gas molecules from forming while it was hot. The density is an input. So fast a quench leaves far more dangling bonds than a real film has, and the composition may really crystallise or unmix.", "cell": "Number 1 of 3. One cell's values scatter about the glass's.", "atoms_in_the_cell": {"C": 100, "H": 10}, "structure": {"method": "A learned potential's quench, last relaxed in r²SCAN+rVV10 by our DFT code.", "cubic_cell_side_angstrom": 9.596, "positions_angstrom": {"C": [[9.07, 9.14, 0.12], [0.53, 8.18, 0.52], [5.37, 5.66, 2.21], [1.52, 0.79, 2.88], [6.87, 5.54, 6.2], [8.65, 2.23, 2.22], [1.34, 3.15, 1.95], [7.5, 3.91, 7.84], [4.55, 0.84, 9.46], [8.94, 1.55, 8.39], [4.59, 8.92, 3.46], [4.21, 0.63, 1.25], [1.27, 9.6, 8.39], [7.7, 2.54, 3.35], [5.82, 2.08, 4.89], [6.69, 5.39, 2.6], [4.2, 3.39, 6.16], [9.14, 4.76, 1.64], [8.12, 7.22, 7.99], [3.25, 8.14, 7.04], [6.28, 3.39, 0.38], [5.34, 0.43, 8.31], [9.52, 3.44, 1.93], [8.47, 3.34, 6.89], [4.13, 5.61, 9.56], [0.58, 5.72, 1.25], [4.39, 6.26, 8.22], [2.51, 5.16, 5.13], [7.54, 6.24, 0.54], [5.98, 6.27, 8.24], [8.04, 2.08, 9.34], [1.74, 8.7, 9.36], [0.89, 1.53, 6.54], [3.56, 1.87, 9.36], [7.8, 5.44, 1.64], [6.75, 5.1, 7.49], [8.49, 6.65, 9.19], [8.95, 9.34, 2.47], [1.98, 1.87, 1.93], [5.04, 3.27, 5.06], [6.54, 1.88, 3.57], [0.42, 8.34, 2.05], [3.3, 1.85, 1.27], [2.66, 9.33, 6.44], [2.46, 6.55, 2.94], [3.64, 7.71, 8.29], [1.79, 6.4, 5.82], [5.32, 4.37, 4.15], [9.53, 1.84, 4.34], [1.04, 1.54, 5.15], [2.19, 4.26, 2.2], [1.09, 6.2, 8.33], [3.77, 5.78, 6.95], [1.73, 0.54, 7.17], [6.0, 8.13, 0.07], [3.48, 4.68, 6.23], [9.08, 7.38, 6.86], [5.18, 1.32, 7.16], [7.42, 4.73, 5.16], [7.31, 3.23, 9.06], [3.42, 8.39, 4.15], [9.32, 2.2, 7.22], [9.56, 1.14, 3.0], [8.61, 7.96, 4.52], [5.09, 5.96, 0.85], [8.07, 1.5, 1.04], [0.77, 6.48, 7.04], [4.39, 5.03, 3.19], [6.62, 4.78, 3.92], [3.56, 4.04, 2.43], [0.32, 6.64, 0.03], [8.57, 2.77, 4.49], [3.37, 2.66, 8.3], [6.03, 8.7, 8.43], [4.23, 2.43, 7.19], [8.16, 7.42, 5.63], [2.77, 9.46, 5.03], [9.54, 0.34, 8.72], [8.13, 8.8, 3.57], [2.98, 8.09, 9.48], [3.39, 5.94, 3.98], [6.64, 7.47, 7.56], [6.19, 6.64, 0.13], [5.91, 1.18, 5.95], [1.63, 8.9, 2.59], [2.44, 7.96, 3.14], [6.83, 9.23, 3.64], [6.66, 7.02, 6.0], [1.97, 0.81, 4.4], [8.4, 0.17, 1.16], [5.53, 7.47, 5.04], [3.98, 7.13, 4.87], [5.76, 8.46, 4.15], [3.22, 6.96, 6.19], [1.74, 5.64, 2.12], [6.23, 0.66, 2.84], [4.89, 0.19, 2.45], [5.43, 3.12, 1.23], [8.26, 3.7, 5.52], [4.17, 3.0, 1.79]], "H": [[6.62, 0.37, 5.89], [0.19, 7.38, 2.52], [3.23, 5.07, 0.19], [3.19, 7.54, 0.78], [1.3, 7.0, 5.04], [1.99, 5.64, 8.51], [9.49, 8.4, 6.87], [1.88, 4.38, 4.72], [2.62, 3.44, 8.25], [5.78, 8.64, 0.99]]}}, "density": {"method": "It's an input.", "g_per_cm3": 2.28}, "pressure": {"method": "The static pressure at that density, in r²SCAN+rVV10 by our DFT code.", "known_error": "It was within 1.5 GPa of VASP's in 19 films. It depends on the quench, and isn't a prediction of a deposited film's stress.", "gpa": 1.6}, "thermal_conductivity": {"method": "Calculated by the harmonic theory of Allen and Feldman, in r²SCAN+rVV10 without spin, by our plane-wave PAW DFT code. That relaxed the cell's atoms again at its volume, to 0.003 eV/Å, and found its force constants by perturbation theory, at 500 eV and the k-point (¼, ¼, ¼). They were interpolated to 4×4×4 wavevectors. The long-ranged forces of the Born charges are left out in this cell, where the filled and empty levels at that k-point, which may be a defect's, lie within 0.5 eV, and the levels there are smeared by 0.05 eV. A mode's diffusivity sums its couplings to the others by the heat flux, and we gave that sum's delta function a Gaussian's standard deviation of 2.6 meV, which is four spacings of the lower half of the modes. The modes have Bose–Einstein statistics, and the structure is frozen at every temperature. Anharmonicity, the long free paths of sound waves, any electrons' heat and a film's interfaces are left out.", "known_error": "It failed its check, and can read far too low. For 17 films of silicon nitride, silicon and carbon at room temperature, it gave a median 0.7 of the measured value, and 0.4 to 1.0 for eight in ten. It told them apart no better than one constant does. Hydrogenated silicon came out at a third of the measured value, and a bulk diamond-like carbon at under a tenth. Three carbon films read 0.8 to 1.5 at room temperature, and 0.4 to 0.9 at 100 K.", "cautions": ["Some of these results are doubtful; see the notes after them."], "at_300_k_w_per_m_k": 1.6, "along_x_y_and_z_at_300_k_w_per_m_k": [1.46, 1.42, 1.93], "by_temperature_w_per_m_k": {"100 K": 0.416, "150 K": 0.741, "200 K": 1.06, "250 K": 1.35, "300 K": 1.6, "400 K": 1.98, "500 K": 2.24, "600 K": 2.42}, "notes_on_the_results": {"cautions": ["In this cell, halving or doubling the Gaussian changes the value at 100 K by 21%."]}}, "notes_on_the_results": {"remarks": ["3 of the 6 melts ended with crystallites or stacked layers, and are left out."]}, "run_times": ["r²SCAN+rVV10 relaxation, perturbation theory and Allen–Feldman sums in our DFT code (110 atoms): 462 s on 16 vCPUs (Intel Xeon)."]}